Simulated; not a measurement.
{"fragment": "Rh(PF3)2", "formula": "RhP2F6", "covered_by": "Si*, 20 in the cell, or 12.6 a nm²", "face": "MnP-type RhSi(011)", "about": "Part of a network of reactions for the thermal atomic layer deposition of RhSi on itself. The slab was cut from the crystal at rev-vdW-DF2's lattice (a = 5.570, b = 3.107, c = 6.393 Å), and is 7.0 Å thick, with its lowest 50% of atoms held and Si outermost. In rev-vdW-DF2 it had the lowest surface energy of 38 endings of 9 low-index faces that aren't polar, each in its smallest cell, at chemical potentials midway between those of the film's equilibria with its two neighbouring solids. In rev-vdW-DF2's tests of this slab with Cl, CO and an adatom, a finer k-mesh than the energies' moved an energy of adsorption by up to 0.02 eV (1.2%), and more held layers by 0.05 eV (3.8%), where the percentages are of those energies' mean size. The film is taken to be this form of the crystal, though it may grow in another, or be amorphous.", "method": "Plane-wave PAW DFT in our DFT code. rev-vdW-DF2 made the structures and vibrations, from starts that learned potentials proposed, and r²SCAN+rVV10, optB88-vdW and RPBE are single points on those structures. optB88-vdW is close kin to rev-vdW-DF2, so their agreement shows little. RPBE has no dispersion, so it binds large fragments too weakly, to the slab and to each other. A star marks what is adsorbed. Energies are electronic, with no zero-point energy unless they say so. PET-MAD ran with D3 dispersion. The slab is Rh48Si48, with its lowest 48 atoms held, in a cell of 1.58 nm² by 27.5 Å, with a dipole correction. Its k-mesh is 2×2 shifted for structures and 2×2 shifted for energies, which are extrapolated from a Gaussian smearing of 0.2 eV. Each energy had a search for lower electronic states. rev-vdW-DF2's also tested for a magnet, and the other methods have spin only where it found one. In a bond or a structure the slab's atoms are marked (s) and the layer's (l), and z is from the slab's highest atom under the layer alone. Atoms count as bonded within 1.22 times the sum of their covalent radii plus 0.1 Å, and hollows of different stacking aren't told apart. Wavenumbers are with the slab held still, so by the reduced mass the stretch of a bond to one of its atoms is too low, by up to about half where that atom is much the lighter. The layer is held still too, so the stretch of a heavy atom's bond to one of its light atoms can be several times too low. The layer serves as the surface. Its atoms stay near their places in the lowest arrangement found in which all touch the slab, and none of the slab's moves by over about 1.8 Å. Each energy is taken against that layer alone. Whatever the equation names is added to the whole layer. Whether such a layer would form, or last at a process's temperature, isn't tested here.", "the_layer_alone_in_rev-vdW-DF2": {"copies_by_their_bonds": {"Si to 2 Rh and 1 Si": 8, "Si to 1 Rh and 1 Si": 7, "Si to 1 Si": 3, "Si to 2 Rh": 1, "Si to 1 Rh and 2 Si": 1}, "contacts_of_bonding_length_between_copies": {"Si–Si": 27}}, "known_errors": ["Against 9 binding energies of H, O and small molecules on Ru, Rh and Ir, derived from measurements, the mean absolute error was 0.33 eV (29% of the mean size) in rev-vdW-DF2, 0.49 (43%) in r²SCAN+rVV10, 0.33 (29%) in optB88-vdW and 0.29 (25%) in RPBE. In rev-vdW-DF2, all of them were too strong. RPBE's error is mostly that of NH₃ and two alkanes, which it binds too weakly or not at all. In rev-vdW-DF2, 7 differences between them of over 0.2 eV (0.61 on average) were 25% off, and 100% had the right sign. So rev-vdW-DF2 missed our pass mark (0.2 eV and 25%, with differences under 50% off and 85% right in sign). Trends between faces are barely tested. No measured case had a halogen, a precursor or a large ligand, or was on Mo or a compound.", "In all 26 whole reactions that were checked against tabulated enthalpies (of metal halides, carbonyls and RuO₄), all four methods put the way from the gaseous precursor to the film too far uphill, by a mean 1.6 to 1.9 eV a molecule (47% to 57% of the mean size). Their spread doesn't show this error, and how it's shared among the steps is unknown.", "That check is of clean faces. Among spectators only two values were checked, water's binding among O on Ru and CO's barrier to burning among O on Rh (with 0.44 of a layer, against the measured 0.5), and the mean absolute error was 0.18 eV (20% of the mean size) in rev-vdW-DF2, 0.33 (37%) in r²SCAN+rVV10, 0.18 (21%) in optB88-vdW and 0.27 (30%) in RPBE. These are too few for a pass.", "A lower arrangement may exist. A fragment that is no step's reactant has seldom had such a start.", "Of 161 random states and tops on covered faces, a search twice as long from another seed found one lower by over 0.1 eV for 29 (18%), by 1.12 eV at most, and only a higher one for 25. It found one for 1 of the 2 that had none.", "In 14 random cases with no spin in the narrower cells, VASP's r²SCAN+rVV10 gave the saddles' heights over their two ends within 0.008 eV of this program's on average (1.0% of their mean size), and 0.04 eV at worst."], "search": "The learned potential PET-MAD relaxed 112 starts, and then 96 changes to the lowest. Another learned potential relaxed the lowest again, with more starts. DFT relaxed 5 of the proposed structures.", "reaction": "Rh(solid) + 6 HF(g) + 2 PH3(g) → Rh(PF3)2* + 6 H2(g)", "its_energy_eV": {"covered": {"rev-vdW-DF2": -5.53, "r²SCAN+rVV10": -6.16, "optB88-vdW": -5.88, "RPBE": -3.95, "range": "2.21 eV, 41% of their mean size (0.63 eV without RPBE)", "signs": "agree"}, "clean": {"rev-vdW-DF2": -5.73, "r²SCAN+rVV10": -6.4, "optB88-vdW": -6.03, "RPBE": -3.91}}, "rise_from_the_clean_face_eV": {"rev-vdW-DF2": 0.19, "r²SCAN+rVV10": 0.23, "optB88-vdW": 0.15, "RPBE": -0.04, "range": "0.27 eV, 177% of their mean size (0.08 eV without RPBE)", "signs": "differ, but only by RPBE's"}, "in_rev-vdW-DF2": {"bonded": "Rh to 3 Si", "bonded_on_the_clean_face": "Rh to 4 Rh and 2 Si", "bonds_to_the_slab_Å": {"Rh1–Si(l)": [2.38, 2.39, 2.4]}, "own_bonds_Å": {"Rh1–P3": 2.23, "F2–P3": 1.58, "P3–F4": 1.58, "P3–F5": 1.58, "Rh1–P7": 2.24, "F6–P7": 1.58, "P7–F8": 1.58, "P7–F9": 1.58}, "bader_charge_e": -0.63, "bader_charges_e": {"Rh1": -0.6, "F2": -0.8, "P3": 2.38, "F4": -0.79, "F5": -0.81, "F6": -0.79, "P7": 2.39, "F8": -0.81, "F9": -0.8}, "work_function_eV": {"the_layer_alone": 4.66, "with_it": 4.86}, "wavenumbers_cm-1": "22 28 35 40 47 74 92 115 126 161 177 197 217 256 256 339 342 347 352 472 482 782 799 803 806 813 842", "structure_Å": "Rh1 0.00 0.00 2.85; F2 1.21 -2.61 4.42; P3 -0.11 -1.78 4.19; F4 -0.49 -1.57 5.71; F5 -1.08 -3.00 3.91; F6 0.87 1.09 5.86; P7 0.42 1.54 4.41; F8 1.56 2.62 4.18; F9 -0.73 2.54 4.85; Si(l) -1.15 -1.09 1.04; Si(l) -0.05 1.56 1.04; Si(l) 2.09 -0.13 1.72"}, "run_times": ["a search for a fragment's layers with the learned potential PET-MAD (132 atoms): 6,828 s on 16 vCPUs (AMD EPYC).", "anneals by molecular dynamics, and relaxations with a learned potential, and not DFT (116 atoms): 104 s on one shared H100.", "relaxations with a learned potential, and not DFT, 2 runs (116 to 125 atoms): 1 to 34 s each on one shared H100.", "rev-vdW-DF2 relaxation of a slab in our DFT code, 10 runs (116 to 125 atoms): 104 to 580 s each on 16 vCPUs (AMD EPYC, Intel Xeon).", "rev-vdW-DF2 single point on a slab in our DFT code, with a search for lower electronic states, 4 runs (116 to 125 atoms): 54 to 609 s each on 16 vCPUs (AMD EPYC, Intel Xeon).", "a search for a fragment's poses with the learned potential PET-MAD (125 atoms): 2,028 s on 16 vCPUs (Intel Xeon).", "r²SCAN+rVV10 single point on a slab in our DFT code, with a search for lower electronic states, 2 runs (116 to 125 atoms): 153 to 314 s each on 16 vCPUs (AMD EPYC, Intel Xeon).", "optB88-vdW single point on a slab in our DFT code, with a search for lower electronic states, 2 runs (116 to 125 atoms): 56 to 109 s each on 16 vCPUs (AMD EPYC, Intel Xeon).", "RPBE single point on a slab in our DFT code, with a search for lower electronic states, 2 runs (116 to 125 atoms): 50 to 56 s each on 16 vCPUs (AMD EPYC, Intel Xeon).", "rev-vdW-DF2 force constants of an adsorbate by finite differences in our DFT code, 2 runs (125 atoms): 793 to 1,010 s each on 16 vCPUs (AMD EPYC, Intel Xeon)."]}